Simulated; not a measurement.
{"title": "HF splitting its H–F bond, from starts over Zn and O, on fluorinated wurtzite ZnO(10-10), with 11.9 F per nm²", "sort": "an etchant's dissociation", "process": "chemical etching, by neutral molecules or atoms in a vacuum, with no ions, light or solvent", "equation": "the surface + HF(g) → F (on 3 Zn) + H (on 1 O), with the surface's O119–Zn135 parted", "notation": "A star marks an atom that is bound to the rest of the solid, a dot a dangling bond, and (g) one molecule or atom in the gas.", "surface": "fluorinated wurtzite ZnO(10-10), with 11.9 F per nm².", "molecules": ["HF, hydrogen fluoride"], "series": [{"series": "A molecule parts over two of the surface's atoms (the proton's relay: none; the surface: fluorinated wurtzite ZnO(10-10), with 11.9 F per nm²; the atoms to which its halves are drawn: Zn and O)", "what_changes": "the etchant", "here": "HF"}, {"series": "A molecule parts over two of the surface's atoms (the etchant: HF; the proton's relay: none; the atoms to which its halves are drawn: a cation and O)", "what_changes": "the surface and its site", "here": "fluorinated wurtzite ZnO(10-10), with 11.9 F per nm²; Zn and O"}], "method": {"slab": "The slab was cut from the bulk crystal, with 4 bilayers, of which the lowest 2 are held. Some of the top layer's O were each exchanged for two F, at places that were sought with the learned potential PET-MAD and ranked in r²SCAN+rVV10. That layer is an oxyfluoride, with about a quarter of the F below the surface. Its back has the same ending, which is held too. For this record DFT relaxed all but the 72 held atoms of the slab's 144 (Zn₆₄O₄₈F₃₂), in a periodic cell of 12.90 by 10.39 Å at 90° (1.34 nm²) that is 27.5 Å high. The cell's sides and the held atoms' places were set beforehand, with our DFT code, another plane-wave PAW code.", "dft": "Plane-wave PAW DFT in VASP 6.6.1, with a cutoff of 500 eV, the Γ point alone, Gaussian smearing of 0.01 eV and a dipole correction. Each gas is one molecule in a box, at the same cutoff. The PAW datasets are VASP's F_GW_new, H_GW, O_GW_new and Zn_GW, whose projectors are applied in real space on slabs. Structures were converged on r²SCAN+rVV10's own forces, to 0.03 eV/Å unless a doubt says otherwise, by our optimiser, in which a learned potential only chooses the next point. Each energy is then a single point from a fresh start, with its total moment held at a whole number. Where a closed shell on a slab had orbitals that polarise easily, or a narrow gap, a start with opposed moments was tried too, and a triplet if that won, if the gap was narrow or, in r²SCAN+rVV10, if one atom had filled and empty levels close together. A molecule with a small gap was tried at other total moments. Other methods began from r²SCAN+rVV10's moments, and on a slab kept an open shell's total. The lowest state is given, and that search can miss a lower one. The values in HSE06-D3(BJ), rev-vdW-DF2 and RPBE are such single points on r²SCAN+rVV10's structures, and not those methods' own minima or saddles. RPBE has no dispersion term, so can put a state that dispersion binds, as it does a large adsorbed molecule, far too high. Short launches in RPBE start each run, seed its spins, and print the charges of r²SCAN+rVV10's orbitals, which they then hold still. Their energies and forces, of which VASP can warn, aren't used. HSE06's exact exchange is on VASP's coarser grid (PRECFOCK = Fast), which by an estimate puts about 1% of such cases off by 0.02 to 0.05 eV, or over 10% of a small value.", "search": "Paths were searched with the potential PET-MAD (PET-MAD-S 1.6, learned from r²SCAN without spin), with D3(BJ) added. From 4 choices of reacting atoms it relaxed 112 poses with the bonds half made, tried to climb from 18 of them to saddles, and drove the bonds from 10 other starts, and found 13 paths, repeats included. The choices were of these sorts: over two bonded atoms; over two atoms that aren't bonded. 6 of the lowest paths were then tried in DFT. The record gives one that runs downhill from the gas if there is one, and otherwise the lowest, preferring those without side reactions. Each saddle has a negative curvature in DFT, and was followed down on both sides. A lower path, or another reaction altogether, may exist. Any barrier between the gas and the path's start wasn't searched for in DFT. Beside those counts, a second search from 40 new starts, with another learned potential, offered DFT two further paths. The path that is given came from it.", "zero_point_terms": "They are harmonic, from the vibrations of 9 atoms at and around the reacting bonds, with all the others held. DFT's are from central differences of 0.03 Å, which soften the turning of an X–H, so that a free H₂'s or HF's reads up to about 200i cm⁻¹. "}, "known_errors": ["This sort of step hasn't been checked against measurements. Where 17 saddles from the same search were set against experiments, mostly for small molecules on silicon and metals, r²SCAN+rVV10's energy from the gas was off by 0.38 eV on average (70% of their mean size), and too low in 16. These checks, and any counts of repeated searches, are from calculations in our DFT code, another code. The quickest 26 of 28 steps that were searched afresh in both codes had the same sort of outcome, though in one a search found only a part of the path. Their r²SCAN+rVV10 barriers and other energies differed by a mean 0.018 eV (under 2%), and by at most 0.05 eV but for two reaction energies (0.13 and 0.28 eV), whose searches probably found different products. The other 2 weren't compared.", "In a random 44 steps with a whole barrier, a harder search from another seed moved that by a mean 0.04 eV (3%), and lowered no highest saddle by over 0.05 eV, but in two it found only a barrier 0.3 or 0.5 eV (5 or 48%) higher. Of eight with a partial or stray path, it lowered one by 1.05 eV (75% of those barriers' mean). Of 11 with no barrier, it gave a saddle in one. ", "Energies are electronic ones, extrapolated to no smearing, with no zero-point, thermal or entropy terms and no spin–orbit coupling. They hold for this slab and coverage, and the slab's size wasn't varied for this case."], "doubts": ["Some of these results are doubtful; see the notes after them."], "reacting_bonds": {"mechanism_searched": "The molecule's F is drawn towards Zn, but may end elsewhere. Its H is drawn towards O, but may end elsewhere.", "site_and_mechanism": "over two bonded atoms", "bonds_to_break": ["F145–H146"], "pairs_that_the_search_drew_together": ["Zn109–F145", "O128–H146"]}, "outcome": "One saddle was found on the path.", "values": [{"quantity": "barrier, for a later part of the step", "definition": "The energy of the saddle less that of the path's start.", "eV": {"r²SCAN+rVV10": 0.03, "HSE06-D3(BJ)": 0.06, "rev-vdW-DF2": 0.06, "RPBE": 0.09}, "agreement": "The slab's 3 methods with dispersion span 0.03 eV.", "zero_point_term_to_add_eV": {"r²SCAN+rVV10": 0.01}}, {"quantity": "saddle's energy from the gas, for a later part of the step", "definition": "The energy of the saddle less that of the reactants apart. It's negative where the saddle lies below the gas's level.", "eV": {"r²SCAN+rVV10": -0.88, "HSE06-D3(BJ)": -0.75, "rev-vdW-DF2": -0.68, "RPBE": -0.32}, "agreement": "The slab's 3 methods with dispersion agree on the sign, and span 0.20 eV, or 23% of r²SCAN+rVV10's value. RPBE, without dispersion, has the same sign as r²SCAN+rVV10.", "zero_point_term_to_add_eV": {"r²SCAN+rVV10": 0.08}}, {"quantity": "reverse barrier, for a part of the step", "definition": "The energy of the saddle less that of the path's end.", "eV": {"r²SCAN+rVV10": 0.26, "HSE06-D3(BJ)": 0.09, "rev-vdW-DF2": 0.08, "RPBE": -0.2}, "agreement": "The slab's 3 methods with dispersion span 0.18 eV, or 69% of r²SCAN+rVV10's value. RPBE, without dispersion, has the opposite sign to r²SCAN+rVV10.", "zero_point_term_to_add_eV": {"r²SCAN+rVV10": -0.03}}, {"quantity": "largest rise, for a part of the step", "definition": "Each method's own largest rise from one state to a later one, between the reactants and the products, among the states that it calculated. In r²SCAN+rVV10 it's from the path's start to the saddle.", "eV": {"r²SCAN+rVV10": 0.03, "HSE06-D3(BJ)": 0.06, "rev-vdW-DF2": 0.06, "RPBE": 0.29}, "agreement": "The slab's 3 methods with dispersion span 0.03 eV.", "zero_point_term_to_add_eV": {"r²SCAN+rVV10": 0.01}}, {"quantity": "adsorption energy", "definition": "The energy of the adsorbed complex less that of the reactants apart. It's negative where the gas binds, before it reacts. Only places near the reacting sites were searched.", "eV": {"r²SCAN+rVV10": -0.62, "HSE06-D3(BJ)": -0.43, "rev-vdW-DF2": -0.41, "RPBE": 0.06}, "agreement": "The slab's 3 methods with dispersion agree on the sign, and span 0.21 eV, or 34% of r²SCAN+rVV10's value. RPBE, without dispersion, has the opposite sign to r²SCAN+rVV10.", "zero_point_term_to_add_eV": {"r²SCAN+rVV10": 0.08}}, {"quantity": "reaction energy", "definition": "The energy of the path's end less that of the reactants apart. It's negative where the step releases energy. The product is the minimum in which this path ends, and may not be the lowest.", "eV": {"r²SCAN+rVV10": -1.14, "HSE06-D3(BJ)": -0.84, "rev-vdW-DF2": -0.76, "RPBE": -0.12}, "agreement": "The slab's 3 methods with dispersion agree on the sign, and span 0.38 eV, or 33% of r²SCAN+rVV10's value. RPBE, without dispersion, has the same sign as r²SCAN+rVV10.", "zero_point_term_to_add_eV": {"r²SCAN+rVV10": 0.11}}, {"quantity": "reaction energy to the lowest product found", "definition": "The energy of the same bond's splitting, to the lowest product of a separate search over sites and conformers, which a learned potential proposed and DFT relaxed. No path to that product was calculated. This case's series take this value. Its route or site: over two bonded atoms. In it Zn109 is bonded to O95, F145, O128, F121 and F108; O128 is bonded to H146, Zn114, Zn109 and Zn134; F145 is bonded to Zn109, Zn113 and Zn132; H146 is bonded to O128. The lowest product also has Zn90–F121 and F107–Zn134 formed, and F107–Zn131 and Zn113–F121 parted, which its energy includes.", "eV": {"r²SCAN+rVV10": -1.3, "HSE06-D3(BJ)": -1.01, "rev-vdW-DF2": -0.9, "RPBE": -0.28}, "agreement": "The slab's 3 methods with dispersion agree on the sign, and span 0.40 eV, or 31% of r²SCAN+rVV10's value. RPBE, without dispersion, has the same sign as r²SCAN+rVV10."}], "notes": ["In the potential, 8 of the 13 paths that were found reached the product with no saddle.", "No rate is given, since the barrier or the vibrations that were calculated don't support one."], "states": {"about": "All of these are r²SCAN+rVV10's, unless a key names another method. An atom's number is its place in the cell, and a bonded neighbour is any atom within about 1.3 times the sum of the covalent radii, which at a saddle can be a mere contact. Energies count from the surface before the step, with any arriving gas far away. An imaginary wavenumber is from DFT's curvature along a direction that the optimiser's model gave, so its size is roughly a lower limit. Stiff vibrations are the harmonic ones above 1300 cm⁻¹, of the atoms around the reacting bonds alone. A slab's gap and edges are those of the whole thin slab at its k-points, surface states and underside included, so they aren't the material's own. Where a molecule has no bound empty level, its LUMO is a state of its box. The dipole is the whole cell's, and is positive where its positive end is on top. Bader's charges are from VASP's smooth valence density, in basins that critic2 found, and in tests lay up to 0.23 e from those of our DFT code (about 6% of Si's, and 10% of H's). ", "in_order": [{"state": "the surface before the step", "is": "a minimum", "bonded_neighbours_Å": {"Zn109": "O128 1.84, O95 1.96, F121 1.99, F108 2.02", "O128": "Zn109 1.84, Zn114 1.88, Zn134 1.91"}, "bader_charges_e": {"Zn109": 1.33, "O128": -1.21}, "gap_eV": {"r²SCAN+rVV10": 1.75, "HSE06-D3(BJ)": 3.03}, "band_edges_from_the_vacuum_eV": {"r²SCAN+rVV10": {"highest_filled": -7.96, "lowest_empty": -6.21}, "HSE06-D3(BJ)": {"highest_filled": -8.91, "lowest_empty": -5.89}}, "dipole_e_Å": -0.07}, {"state": "the arriving gas", "is": "a molecule of HF", "lengths_Å": {"F145–H146": 0.92}, "stiff_vibrations_per_cm": [4055], "bonded_neighbours_Å": {"F145": "H146 0.92", "H146": "F145 0.92"}, "bader_charges_e": {"F145": -0.77, "H146": 0.77}, "homo_lumo_gap_eV": {"r²SCAN+rVV10": 9.72, "HSE06-D3(BJ)": 10.73}}, {"state": "the adsorbed complex", "is": "a minimum off the path, the lowest that was found with the gas whole, which may lie at another site", "energy_eV": -0.62, "lengths_Å": {"F145–H146": 0.97, "H146–F144": 1.52, "F145–Zn116": 2.48}, "stiff_vibrations_per_cm": [3112], "bonded_neighbours_Å": {"Zn116": "O125 1.88, O120 1.93, O98 2.04, F122 2.07", "F144": "Zn132 2.01, Zn133 2.05", "F145": "H146 0.97", "H146": "F145 0.97"}, "bader_charges_e": {"Zn116": 1.31, "F144": -0.76, "F145": -0.81, "H146": 0.79, "sum over the atoms from the gas": -0.03}, "gap_eV": {"r²SCAN+rVV10": 1.77, "HSE06-D3(BJ)": 3.05}, "dipole_e_Å": 0.01}, {"state": "the path's start", "is": "a minimum", "energy_eV": -0.91, "lengths_Å": {"F145–H146": 1.31, "Zn109–F145": 3.26, "O128–H146": 1.07}, "stiff_vibrations_per_cm": [2074], "bonded_neighbours_Å": {"Zn109": "O128 1.92, O95 1.93, F121 1.96, F108 1.97", "O128": "H146 1.07, Zn109 1.92, Zn114 1.97, Zn134 2.02", "F145": "Zn135 1.91", "H146": "O128 1.07"}, "bader_charges_e": {"Zn109": 1.35, "O128": -1.28, "F145": -0.76, "H146": 0.69, "sum over the atoms from the gas": -0.07}, "gap_eV": {"r²SCAN+rVV10": 1.69, "HSE06-D3(BJ)": 2.96}, "dipole_e_Å": -0.16, "other_bonds_since_the_reactants": "F106–Zn133 and Zn135–F145 formed, and F106–Zn130 and O119–Zn135 parted"}, {"state": "the saddle", "is": "a saddle", "energy_eV": -0.88, "lengths_Å": {"F145–H146": 1.39, "Zn109–F145": 2.7, "O128–H146": 1.04}, "stiff_vibrations_per_cm": [2532], "bonded_neighbours_Å": {"Zn109": "O128 1.95, O95 1.95, F108 1.96, F121 1.97", "O128": "H146 1.04, Zn109 1.95, Zn114 1.96, Zn134 2.02", "F145": "Zn135 1.91", "H146": "O128 1.04"}, "bader_charges_e": {"Zn109": 1.37, "O128": -1.28, "F145": -0.77, "H146": 0.69, "sum over the atoms from the gas": -0.08}, "gap_eV": {"r²SCAN+rVV10": 1.69, "HSE06-D3(BJ)": 2.96}, "dipole_e_Å": -0.14, "other_bonds_since_the_reactants": "F106–Zn133 and Zn135–F145 formed, and F106–Zn130 and O119–Zn135 parted"}, {"state": "the path's end", "is": "a minimum", "energy_eV": -1.14, "lengths_Å": {"F145–H146": 2.82, "Zn109–F145": 2.14, "O128–H146": 0.97}, "stiff_vibrations_per_cm": [3710], "bonded_neighbours_Å": {"Zn109": "O95 1.96, O128 2.02, F108 2.01, F121 2.02, F145 2.14", "O128": "H146 0.97, Zn109 2.02, Zn114 2.03, Zn134 2.11", "F145": "Zn135 2.04, Zn109 2.14, Zn114 2.21", "H146": "O128 0.97"}, "bader_charges_e": {"Zn109": 1.4, "O128": -1.27, "F145": -0.8, "H146": 0.66, "sum over the atoms from the gas": -0.14}, "gap_eV": {"r²SCAN+rVV10": 1.69, "HSE06-D3(BJ)": 2.96}, "dipole_e_Å": 0.24, "other_bonds_since_the_reactants": "F106–Zn133, Zn114–F145 and Zn135–F145 formed, and F106–Zn130 and O119–Zn135 parted"}]}, "structures": {"about": "Positions in Å of the reacting groups and the atoms that hold them, with the vacuum along +z. The minima and saddles are r²SCAN+rVV10's. The slab is periodic in its plane, so two bonded atoms may be printed a cell apart.", "the path's start": "O95 3.25 9.73 14.22; F108 3.15 12.18 15.99; Zn109 3.37 10.23 16.08; Zn114 6.47 10.46 16.16; F121 1.70 9.60 16.90; O128 4.91 9.66 17.06; Zn134 5.13 7.73 17.63; Zn135 4.83 13.31 18.20; F145 5.04 11.45 18.59; H146 4.92 10.37 17.86", "the saddle": "O95 3.26 9.75 14.26; F108 3.12 12.22 15.99; Zn109 3.38 10.28 16.13; Zn114 6.48 10.41 16.15; F121 1.72 9.58 16.91; O128 4.95 9.53 17.02; Zn134 5.11 7.61 17.61; Zn135 4.70 13.27 18.16; F145 4.42 11.39 18.37; H146 4.83 10.20 17.80", "the path's end": "O95 3.27 9.78 14.29; F108 2.51 12.22 15.82; Zn109 3.42 10.45 16.12; Zn114 6.46 10.47 16.21; F121 1.73 9.70 16.91; O128 4.91 9.58 17.17; Zn134 5.04 7.51 17.55; Zn135 4.80 13.29 17.76; F145 4.89 12.02 16.16; H146 4.87 9.94 18.07"}, "notes_on_the_results": {"doubts": ["At the path's start F145–H146 parted already. No saddle was located for that, and one may lie higher.", "By the path's start, F106–Zn133 formed too. The search didn't ask for that, and the energies include it.", "Another proposed path, which might be lower, came to nothing in DFT. It reacted in another way first."]}, "run_times": ["search for the step's paths with the learned potential PET-MAD and D3(BJ) (146 atoms): 3,397 s on 16 vCPUs (AMD EPYC).", "starts for a second search with the learned potential PET-MAD and D3(BJ) (146 atoms): 455 s on 8 vCPUs (AMD EPYC).", "searches for saddles and their ends with a learned potential, and not DFT (146 atoms): 23 s on one shared H100.", "single points on a second search's paths with the learned potential PET-MAD and D3(BJ) (146 atoms): 172 s on 4 vCPUs (AMD EPYC).", "r²SCAN+rVV10 relaxation in VASP, with the learned potential PET-MAD choosing the steps, 7 runs (144 to 146 atoms): 912 to 12,185 s each on 32 vCPUs (AMD EPYC, Intel Xeon).", "r²SCAN+rVV10 single point in VASP, after a rough start in RPBE, 9 runs (144 to 146 atoms): 796 to 1,551 s each on 32 vCPUs (AMD EPYC, Intel Xeon).", "r²SCAN+rVV10 relaxation of a molecule in VASP, with the learned potential PET-MAD choosing the steps (2 atoms): 112 s on 8 vCPUs (AMD EPYC).", "r²SCAN+rVV10 single point of a molecule in VASP, after a rough start in RPBE (2 atoms): 94 s on 8 vCPUs (AMD EPYC).", "r²SCAN+rVV10 search for saddles and their ends in VASP, with the learned potential PET-MAD choosing the steps (146 atoms): 81,976 s on 32 vCPUs (Intel Xeon).", "search for the lowest product with the learned potential PET-MAD and D3(BJ) (146 atoms): 424 s on 16 vCPUs (AMD EPYC).", "rev-vdW-DF2 single point in VASP, after a rough start in RPBE, 6 runs (144 to 146 atoms): 652 to 1,537 s each on 16 vCPUs (AMD EPYC, Intel Xeon).", "RPBE single point in VASP, after a rough start in RPBE, 6 runs (144 to 146 atoms): 519 to 901 s each on 16 vCPUs (AMD EPYC).", "HSE06-D3(BJ) single point in VASP, after a rough start in RPBE, 6 runs (144 to 146 atoms): 1,611 to 2,584 s each on 32 vCPUs (AMD EPYC, Intel Xeon).", "rev-vdW-DF2 single point of a molecule in VASP, after a rough start in RPBE (2 atoms): 34 s on 8 vCPUs (AMD EPYC).", "RPBE single point of a molecule in VASP, after a rough start in RPBE (2 atoms): 20 s on 8 vCPUs (AMD EPYC).", "HSE06-D3(BJ) single point of a molecule in VASP, after a rough start in RPBE (2 atoms): 30 s on 8 vCPUs (AMD EPYC).", "r²SCAN+rVV10 force constants by finite differences in VASP, 5 runs (144 to 146 atoms): 9,676 to 12,405 s each on 32 vCPUs (AMD EPYC, Intel Xeon).", "r²SCAN+rVV10 force constants by finite differences in VASP (2 atoms): 263 s on 8 vCPUs (AMD EPYC)."]}